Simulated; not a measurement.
{"formula": "CaMnO2", "space_group": "Pmmn", "property": "refractive index and optical absorption", "method": {"name": "r²SCAN+U by independent particles, moved to HSE06's gap, without excitons, local fields, phonons or spin–orbit coupling", "program": "dft", "known_error": "We have no test on magnets, and in our tests on 54 other crystals with direct gaps over 1.2 eV, it missed the refractive index measured below the gap by 3% on average."}, "notes": ["In a magnet one shift for all transitions is crude, and those within an ion's own shell, which colour many such crystals, are missing.", "The onsets share the error of HSE06's gap. In our tests on eight chalcogenides of divalent manganese, HSE06 missed the measured gap by 0.3 eV on average, and was about 1 eV too narrow in the one oxide.", "The remaining notes are on the crystal's structure and ground state.", "In our tests on oxides of divalent Mn or Ni, the gap in r²SCAN with a U was mostly too narrow, by up to 1.8 eV.", "r²SCAN+U can choose the wrong magnetic order, or give one to a crystal that really has none."], "caution": "Some of these results are doubtful; see the notes after them.", "values": {"refractive_index_at_long_wavelengths": 1.94, "electronic_permittivity": 3.78, "refractive_index_at_589_nm": 1.98, "refractive_index_at_589_nm_by_polarisation": {"along a": 1.98, "along b": 2.0, "along c": 1.97}, "birefringence_at_long_wavelengths": 0.024, "birefringence_at_589_nm": 0.029, "abbe_number": 34, "onset_of_direct_absorption_at_1_per_μm_eV": 4.53, "onset_above_band_gap_eV": 0.74, "onset_of_direct_absorption_at_10_per_μm_eV": 5.28, "direct_absorption_at_589_nm_per_μm": 0, "efficiency_of_an_ideal_solar_cell_0.5_μm_thick_by_direct_absorption_percent": 0.0}, "structure": {"origin_choice": 2, "cell": {"a": 3.247, "b": 4.674, "c": 6.484}, "sites": [["Ca", "2a", 0.25, 0.25, 0.1342], ["Mn", "2a", 0.25, 0.25, 0.6211], ["O", "2b", 0.25, 0.75, 0.1346], ["O", "2b", 0.25, 0.75, 0.6089]], "relaxed_in": "r²SCAN+U (U = 1.7 eV on Mn)", "starting_structure": "a calculated one from the Materials Project"}, "ground_state": {"method": "r²SCAN+U", "program": "dft", "energy_above_hull_meV_per_atom": 19, "magnetic_order": "antiferromagnetic"}, "notes_on_the_results": {"notes": ["Every transition is moved up by 0.85 eV, which makes the least direct gap 3.92 eV, as in HSE06. The band gap in HSE06 is 3.78 eV, and without phonons nothing is absorbed between the two.", "The transition across r²SCAN+U's least direct gap is forbidden or nearly so: its Kane energy 2|p|²/m is under 0.01 eV. The first transition at that point whose mean Kane energy is 1 eV or more lies 1.44 eV higher.", "Direct absorption that is under 1 per μm, but can still matter in a thick piece, begins at the least direct gap of 3.92 eV.", "The polarisations' onsets lie close together: their spread, from where one reaches 1 per μm to where all do, is 0.07 eV.", "Up to 11 eV, the mean ε₂, smoothed by 0.1 eV, has peaks of 4.7 at 6.8 eV, 4.6 at 8.3 eV and 4.4 at 9.4 eV.", "The order of its spins splits polarisations that the given structure makes alike, so the spread of the onsets is unsure, and the birefringence may owe something to that order."]}, "run_times": {"this_property": ["HSE06 single point with band energies (16 atoms, 40 k-points, bands at 4 k-points, spin-polarised): 25 s on 16 vCPUs (AMD EPYC).", "r²SCAN+U single point with independent-particle optics (16 atoms, 192 k-points, 48-point k-mesh for the optics, 159 bands, k·p interpolation between the k-points, spin-polarised): 72 s on 16 vCPUs (AMD EPYC).", "r²SCAN+U single point with independent-particle optics (16 atoms, 192 k-points, 1 k-point for the optics, 65 empty bands, spin-polarised): 36 s on 16 vCPUs (AMD EPYC).", "Together these used 35 vCPU-minutes."]}}